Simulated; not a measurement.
{"formula": "Y3Ga5O12", "space_group": "Ia-3d", "property": "relaxed structure and ground state", "method": {"name": "PBE0", "program": "dft", "in_general": "The crystal is relaxed with density functional theory in a plane-wave PAW code, using PBE0, a hybrid functional with a quarter of exact exchange, with spin. DFT starts from a learned potential's guess (PET-MAD or PET-OMat) where that lies near the starting structure, and from the starting structure too where the guess goes far. A few collinear magnetic orders are tried wherever a moment survives, and the relaxation keeps the starting symmetry unless such an order lowers it. All this is at 0 K, for perfectly ordered crystals, without zero-point energy, spin–orbit coupling, a Hubbard U or long-range dispersion forces. Here r²SCAN relaxes each crystal first and searches its magnetic orders. PBE0 then relaxes it again on a coarser k-mesh, and its energy is corrected to the usual mesh by the change that r²SCAN shows between the two. In HSE06, where we tested it, that leaves an error of about 2 meV per atom in an insulator, and up to 20 in a metal. Where both functionals give a crystal no moments and a gap of over 0.15 eV, and r²SCAN shows that the coarser mesh displaces its structure, that is corrected in the same way."}, "structure": {"cell": {"a": 12.274}, "sites": [["Y", "24c", 0.125, 0, 0.25], ["Ga", "16a", 0, 0, 0], ["Ga", "24d", 0.375, 0, 0.25], ["O", "96h", 0.0273, 0.0551, 0.6502]], "relaxed_in": "PBE0", "starting_structure": "a measured one from the Crystallography Open Database", "before_relaxation": {"space_group": "Ia-3d", "cell": {"a": 12.273}, "sites": [["Y", "24c", 0.125, 0, 0.25], ["Ga", "16a", 0, 0, 0], ["Ga", "24d", 0.375, 0, 0.25], ["O", "96h", 0.0274, 0.0546, 0.6493]]}}, "values": {"volume_Å3_per_atom": 11.56, "density_g_per_cm3": 5.8, "formation_energy_eV_per_atom": -2.694, "band_gap_eV": 6.08, "least_direct_gap_eV": 6.08, "magnetic_order": "none"}, "measured": ["Measured at an unlisted temperature: a = 12.273 Å (Nakatsuka et al., Acta Crystallographica B, 1995; COD 2101373). The relaxed volume is the same. In the measured cell, the relaxed fractional coordinates put every atom within 0.02 Å of its measured place."], "notes_on_the_results": {"notes": ["Relaxed Y₃Ga₅O₁₂: space group Ia-3d, 80 atoms in the primitive cell, 11.56 Å³ per atom, 5.80 g/cm³", "Neighbours: Y has 8 O (4 at 2.34 and 4 at 2.43 Å). Ga1 has 6 O at 1.99 Å [GaO₆ octahedron, angles 84 to 96°]. Ga2 has 4 O at 1.84 Å [GaO₄ tetrahedron, angles 99 to 115°]. O has 2 Ga at 1.84 and 1.99 Å (127° apart) and 2 Y at 2.34 and 2.43 Å. The shortest Y–Ga distance is 3.07 Å, Ga–Ga 3.43 Å and Y–Y 3.76 Å.", "Formation energy: −2.694 eV per atom, from hcp Y (space group P6_3/mmc, ferromagnetic in the lowest state that our search found in PBE0, unlike the real metal), α-Ga (space group Cmce) and O₂ molecules.", "Magnetism: no moments.", "r²SCAN had relaxed the crystal to 11.58 Å³ per atom.", "Band gap (PBE0): 6.08 eV, direct, at Γ. On this structure r²SCAN's gap is 4.28 eV, and direct."]}, "run_times": {"this_calculation": ["The learned potential PET-MAD, first guess at the structure, which DFT may not use (80 atoms): 13 s on 4 vCPUs (AMD EPYC).", "r²SCAN single point, 2 runs (80 atoms): 3 s (4×4×4 k-mesh) and 6 s (3×3×3 k-mesh, spin-polarised) on one H100 GPU.", "r²SCAN single point (80 atoms, 4×4×4 k-mesh): 31 s on 16 vCPUs (Intel Xeon).", "r²SCAN single point (80 atoms, 2×2×2 k-mesh): 25 s on 4 vCPUs (AMD EPYC).", "r²SCAN relaxation (80 atoms, 3×3×3 k-mesh, 4 steps): 7 s on one H100 GPU.", "PBE0 relaxation (80 atoms, 2×2×2 k-mesh, 4 steps): 12 min on 32 vCPUs (Intel Xeon).", "r²SCAN single point with band energies, 2 runs (80 atoms, 3×3×3 k-mesh): 13 s (bands at 2 k-points) and 43 s (bands at 8 k-points) on 16 vCPUs.", "PBE0 single point (80 atoms, 2×2×2 k-mesh): 3.0 min on 32 vCPUs (Intel Xeon).", "Together these used 8.7 vCPU-hours and 16 s of an H100."]}}